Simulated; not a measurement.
{"formula": "BaSr3Te4", "space_group": "Pm-3m", "property": "Bader charges", "method": {"name": "r²SCAN+rVV10, with Bader's analysis of the density", "program": "our DFT code", "known_error": "In our tests on over 100 crystals, our DFT code's and VASP's mean charges of an element differed by 0.01 e in the median, and by about 0.3 e at most, in perchlorates, where our DFT code's match a calculation with all the electrons."}, "notes": ["A Bader charge is not an oxidation state: in a salt it's usually smaller, and in an alloy it also counts how the atoms share the space.", "Our own script averages the atoms' charges, and gives any maximum of the density on a bond between two like atoms of a non-metal or metalloid to those atoms.", "The values leave out spin–orbit coupling.", "The remaining notes are on the crystal's structure and ground state.", "The gap in r²SCAN+rVV10 is typically 20 to 30% too narrow, by our tests.", "With spin–orbit coupling a gap in r²SCAN+rVV10 is usually too narrow, so it needn't be nearer the real one than the gap without."], "values": {"mean_charges_e": {"Ba": 1.38, "Sr": 1.5, "Te": -1.47}, "mean_basin_volumes_Å3": {"Ba": 27.6, "Sr": 21.3, "Te": 54.5}}, "structure": {"cell": {"a": 6.766}, "sites": [["Ba", "1a", 0, 0, 0], ["Sr", "3c", 0, 0.5, 0.5], ["Te", "1b", 0.5, 0.5, 0.5], ["Te", "3d", 0.5, 0, 0]], "relaxed_in": "r²SCAN+rVV10", "starting_structure": "a calculated one from the Alexandria database"}, "ground_state": {"method": "r²SCAN+rVV10", "program": "our DFT code", "energy_above_hull_meV_per_atom": 20, "magnetic_order": "none"}, "run_times": {"this_property": ["Our DFT code, r²SCAN+rVV10 single point with Bader charges (8 atoms, 128 k-points): 15 s on 4 vCPUs (AMD EPYC)."]}}